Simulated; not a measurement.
{"formula": "Nb5Pt4Zn", "space_group": "P4/mmm", "property": "orbital make-up of the electronic states", "method": {"name": "r²SCAN, with Löwdin's projections of the states", "program": "our DFT code", "known_error": "In our tests on 61 crystals, our DFT code and VASP agreed within 0.05 eV on a centre and 1 point on a share nine times in ten, but another choice of orbitals often changes a share by 10 to 60% of itself, and typically moves a centre by 0.1 eV, or by 0.3 for an early metal's d and 0.7 for a metal's p."}, "notes": ["Our DFT code projects the states on free atoms' orbitals, made orthogonal by Löwdin's method, and our own script averages over energy, so counts and shares are approximate.", "A shell's centre is the mean energy of the middle 80% of its filled states, over all its element's atoms, and its marks are the means around their 10% and 90% points. Its count includes its share of the bonds, so a formally empty shell has one too.", "In our tests against measurement (in arXiv:1505.05245 and arXiv:2007.11150), r²SCAN put the d states of Zn and Cd 1.6 to 3.2 eV too high.", "Energies are from the Fermi level, and states are counted down to −12 eV, or −17 for Nb 4d and Zn 3d. A shell may have gaps between its marks, so its centre is a mean and needn't be a level. Weight in a distant band can pull a mark far out, and the centre too.", "Densities of states are of both spins, and are converged to about 5%, except beside narrow peaks and in dips. Those at the Fermi level are averaged over about 0.1 eV, so beside a steep edge they take in its tail.", "The rest of the states lies in shells that aren't named, such as most elements' outer s, or in no orbital, as between the atoms. Most metals' empty p shells aren't projected on, so their neighbours' counts and shares take in part of that weight.", "These states are calculated without spin–orbit coupling, which would split Pt 5d."], "values": {"filled_shells": {"Nb 4d": {"electrons_per_atom": 4.3, "centre_eV": -2.4, "lower_mark_eV": -5.7, "upper_mark_eV": -0.4}, "Pt 5d": {"electrons_per_atom": 8.8, "centre_eV": -4.16, "lower_mark_eV": -5.9, "upper_mark_eV": -2.0}, "Zn 3d": {"electrons_per_atom": 9.9, "centre_eV": -7.2, "lower_mark_eV": -7.5, "upper_mark_eV": -6.8}}, "states_at_the_fermi_level_per_eV_per_atom": 0.52, "mean_states_per_eV_per_atom_in_ranges_from_the_fermi_level": {"−1.5 to 0 eV": 0.83, "−0.3 to 0 eV": 0.66, "0 to 0.3 eV": 0.47, "0 to 1.5 eV": 0.68}, "shares_at_the_fermi_level_percent": {"Nb 4d": 67, "Pt 5d": 23, "the rest": 9}, "states_at_the_fermi_level_per_eV_per_atom_of_its_element": {"Nb 4d": 0.7, "Pt 5d": 0.3, "Zn 3d": 0.021}}, "structure": {"cell": {"a": 2.807, "c": 20.407}, "sites": [["Nb", "1a", 0, 0, 0], ["Nb", "2g", 0, 0, 0.2015], ["Nb", "2g", 0, 0, 0.4031], ["Pt", "2h", 0.5, 0.5, 0.1008], ["Pt", "2h", 0.5, 0.5, 0.3013], ["Zn", "1d", 0.5, 0.5, 0.5]], "relaxed_in": "r²SCAN", "starting_structure": "a calculated one from the Alexandria database"}, "ground_state": {"method": "r²SCAN", "program": "our DFT code", "energy_above_hull_meV_per_atom": 36, "magnetic_order": "none"}, "notes_on_the_results": {"notes": ["Within 1.5 eV of the Fermi level the density of states, per eV and atom and averaged over about 0.1 eV, is highest (1.03) at −1.30 eV. Within 1.5 eV of the Fermi level it is lowest (0.45) at +0.30 eV."]}, "run_times": {"this_property": ["Our DFT code, r²SCAN single point with density of states (10 atoms, 507 k-points, 2,116-point k-mesh for the density of states): 21 s on 16 vCPUs (AMD EPYC)."]}}